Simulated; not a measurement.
{"material": "amorphous Ti₆₀Ta₄₀ oxide", "family": "optical oxide films and glasses", "design": {"base": "Ta", "second": "Ti", "second_percent": 60, "third": null, "third_percent": 0, "fourth": null, "fourth_percent": 0}, "nominal_atomic_percent": {"O": 68.75, "Ta": 12.5, "Ti": 18.75}, "method": "One cell of this glass, which learned potentials quenched from the melt and DFT then relaxed. One cell's values scatter about the glass's. Springs kept the hot anions from pairing. So fast a quench leaves more disorder than a real glass has, and the composition may really crystallise or unmix. VASP then calculated the cells in r²SCAN+rVV10 at one k-point, without spin. A learned potential proposes how the ions follow a strain or a field, and directions in which it slides are pinned. That can leave one cell's modulus a fifth too high. The moduli are Voigt's averages, an upper bound. Neighbours are counted within 1.32 times the cation's usual distance to its three nearest anions, and their means are over the cations. The mean bond length averages each kind of bond's median. The formation energy is from the elements' crystals and molecules, with no correction. The electrons' responses are plain r²SCAN's. The spectrum is of independent electrons on a finer mesh, with the empty bands raised by HSE06's shift. Tauc's line is fitted where α is 30,000 to 200,000 per cm, and no gap is given where it ends well below the cells' lowest transitions. The index is at 633 nm, from ε∞ in a finite field, with that spectrum's dispersion.", "check_against_measurements": {"summary": "Against measurements on dense films and bulk glasses of oxides and oxynitrides, this method's mean error, and its root-mean-square error in a change, were: density 1% low and 5% (45 cases); Young's modulus 18% low and 21% (29 cases); index 1% high and 3% (34 cases); dielectric constant κ 3% low and 37% (76 cases); Tauc gap 13% low and 23% (31 cases, and 1 with no value). Over amorphous materials of all sorts, they were 1% high and 2% for 50 bond lengths, and 1% high and 13% for 53 coordination numbers. No formation energy or thermal conductivity was compared.", "properties": {"density": {"bar": "met", "least_change_taken_as_resolved": "12%"}, "Young's modulus": {"bar": "missed, with an error in a change of 21% (23% among films), against a bar of 11% and 64% for predicting no change", "least_change_taken_as_resolved": "26%"}, "refractive index": {"bar": "missed, with an error in a change of 4.1% among films, against a bar of 3.5% and 19% for predicting no change", "least_change_taken_as_resolved": "7%"}, "dielectric constant κ": {"bar": "missed, with an error in a change of 37% (45% among films), against a bar of 15% and 90% for predicting no change", "least_change_taken_as_resolved": "57%"}, "Tauc gap": {"bar": "missed, with an error in a change of 23%, against a bar of 9% and 39% for predicting no change", "least_change_taken_as_resolved": "26%"}, "mean bond length": {"bar": "missed, with an error in a change of 2.7% among films, against a bar of 2% and 22% for predicting no change", "least_change_taken_as_resolved": "4%"}, "mean coordination number": {"bar": "missed, with an error in a change of 13% (15% among films), against a bar of 10% and 69% for predicting no change", "least_change_taken_as_resolved": "17%"}}}, "atoms_in_the_cell": {"O": 66, "Ta": 12, "Ti": 18}, "density_g_per_cm3": 5.804, "youngs_modulus_gpa": 96.347, "mean_coordination": 5.733, "mean_bond_length_angstrom": 1.958, "formation_energy_ev_per_atom": -3.164, "static_dielectric_constant": 24.776, "refractive_index": 2.293, "tauc_gap_ev": 4.085, "bulk_modulus_gpa": 74.85, "shear_modulus_gpa": 37.475, "electronic_dielectric_constant": 4.983, "hse06_gap_between_levels_at_gamma_ev": 4.148, "failures": [], "structure_from_the_learned_potential": {"cubic_cell_side_angstrom": 10.566, "positions_angstrom": {"O": [[0.711, 3.612, 0.001], [4.878, 1.522, 2.239], [2.189, 2.084, 2.08], [2.884, 2.922, 9.181], [1.404, 0.848, 4.837], [7.765, 3.309, 9.648], [8.365, 9.797, 5.658], [4.061, 7.688, 6.923], [1.532, 7.613, 7.872], [5.387, 4.219, 7.603], [3.012, 5.349, 8.13], [6.287, 7.251, 3.892], [3.297, 8.966, 4.676], [0.308, 9.304, 2.852], [9.94, 2.881, 8.463], [0.672, 3.938, 6.466], [7.639, 2.2, 3.604], [0.396, 0.484, 10.087], [5.113, 9.391, 0.964], [3.763, 6.684, 3.35], [8.326, 0.679, 8.17], [9.517, 7.925, 8.55], [9.758, 1.81, 6.203], [7.023, 1.013, 0.44], [10.41, 7.769, 0.929], [0.667, 5.497, 9.017], [1.449, 8.584, 10.02], [3.883, 4.244, 2.738], [2.372, 3.454, 4.521], [8.715, 4.465, 4.9], [3.532, 2.244, 6.611], [10.39, 9.9, 7.449], [1.53, 1.371, 7.691], [3.954, 0.852, 4.324], [7.482, 2.806, 6.581], [3.572, 10.209, 7.275], [9.039, 6.02, 10.123], [1.29, 4.693, 2.304], [5.481, 1.686, 8.16], [2.438, 5.911, 5.539], [9.179, 5.708, 2.621], [5.738, 9.025, 5.336], [7.267, 8.665, 10.319], [5.228, 5.873, 5.868], [4.508, 1.424, 10.322], [5.489, 3.717, 0.118], [0.678, 8.843, 5.408], [6.814, 10.259, 3.091], [6.146, 0.871, 5.703], [5.265, 2.996, 4.635], [5.672, 6.577, 1.099], [9.062, 7.777, 4.547], [6.71, 4.39, 2.4], [7.866, 7.477, 6.878], [9.35, 10.283, 1.098], [2.334, 10.059, 1.64], [8.645, 4.985, 7.872], [1.044, 6.829, 3.493], [3.103, 10.295, 9.625], [8.135, 8.347, 2.384], [4.056, 7.666, 9.399], [10.154, 2.888, 3.333], [9.198, 3.527, 1.175], [6.224, 6.561, 8.919], [3.328, 5.211, 0.367], [10.349, 6.516, 6.397]], "Ta": [[3.584, 1.317, 8.558], [9.645, 8.388, 6.471], [8.441, 3.915, 2.989], [9.446, 4.151, 9.892], [9.91, 7.379, 2.817], [10.331, 0.932, 8.432], [7.587, 9.92, 1.188], [4.659, 7.399, 4.906], [9.201, 3.742, 6.515], [2.39, 5.43, 3.677], [4.733, 6.032, 7.737], [1.687, 2.315, 5.946]], "Ti": [[0.666, 9.626, 0.891], [8.038, 6.668, 8.452], [5.52, 2.833, 6.433], [6.088, 1.403, 3.768], [8.055, 0.91, 6.442], [0.603, 3.124, 1.882], [0.202, 7.227, 9.653], [7.389, 8.664, 4.134], [1.558, 9.657, 4.174], [2.907, 8.719, 8.493], [3.931, 0.177, 0.975], [3.52, 2.467, 3.215], [2.278, 4.504, 9.78], [6.299, 2.282, 9.898], [5.602, 7.837, 10.495], [4.416, 10.286, 5.621], [1.343, 5.938, 7.016], [5.146, 4.83, 1.43]]}}, "structure_relaxed_by_dft": {"cubic_cell_side_angstrom": 10.537, "positions_angstrom": {"O": [[0.697, 3.602, 0.0], [4.882, 1.532, 2.229], [2.186, 2.039, 2.055], [2.869, 2.936, 9.157], [1.429, 0.816, 4.794], [7.736, 3.303, 9.624], [8.35, 9.782, 5.629], [4.066, 7.667, 6.902], [1.52, 7.58, 7.843], [5.349, 4.185, 7.609], [2.974, 5.338, 8.104], [6.293, 7.216, 3.873], [3.301, 8.912, 4.666], [0.287, 9.299, 2.837], [9.901, 2.896, 8.433], [0.669, 3.971, 6.46], [7.643, 2.19, 3.679], [0.425, 0.539, 10.082], [5.164, 9.384, 0.959], [3.784, 6.632, 3.317], [8.299, 0.707, 8.114], [9.511, 7.929, 8.535], [9.795, 1.851, 6.173], [6.994, 0.999, 0.419], [10.412, 7.752, 0.925], [0.636, 5.477, 8.986], [1.436, 8.6, 9.969], [3.856, 4.197, 2.717], [2.344, 3.425, 4.509], [8.697, 4.489, 4.884], [3.496, 2.222, 6.58], [10.361, 9.894, 7.431], [1.528, 1.369, 7.676], [3.986, 0.813, 4.294], [7.474, 2.826, 6.568], [3.543, 10.175, 7.26], [9.003, 6.032, 10.135], [1.282, 4.644, 2.286], [5.456, 1.666, 8.14], [2.446, 5.888, 5.514], [9.164, 5.683, 2.618], [5.741, 8.99, 5.325], [7.265, 8.588, 10.242], [5.238, 5.837, 5.862], [4.475, 1.452, 10.313], [5.468, 3.737, 0.103], [0.684, 8.802, 5.386], [6.805, 10.234, 3.064], [6.13, 0.879, 5.704], [5.233, 2.987, 4.625], [5.675, 6.563, 1.112], [9.034, 7.748, 4.538], [6.679, 4.346, 2.41], [7.832, 7.502, 6.903], [9.313, 10.24, 1.053], [2.355, 9.995, 1.64], [8.605, 5.029, 7.888], [1.071, 6.817, 3.457], [3.131, 10.26, 9.613], [8.121, 8.318, 2.356], [4.012, 7.643, 9.397], [10.132, 2.84, 3.328], [9.155, 3.497, 1.184], [6.174, 6.536, 8.917], [3.316, 5.227, 0.373], [10.302, 6.494, 6.371]], "Ta": [[3.557, 1.32, 8.54], [9.618, 8.372, 6.458], [8.421, 3.891, 2.997], [9.409, 4.165, 9.876], [9.885, 7.36, 2.806], [10.301, 0.955, 8.421], [7.545, 9.86, 1.154], [4.661, 7.349, 4.885], [9.162, 3.8, 6.523], [2.386, 5.397, 3.651], [4.71, 5.997, 7.725], [1.611, 2.295, 5.92]], "Ti": [[0.662, 9.617, 0.887], [7.993, 6.715, 8.499], [5.486, 2.81, 6.413], [6.078, 1.391, 3.752], [8.06, 0.937, 6.381], [0.599, 3.069, 1.865], [0.216, 7.219, 9.629], [7.371, 8.641, 4.118], [1.566, 9.597, 4.141], [2.888, 8.696, 8.46], [3.928, 0.177, 0.975], [3.499, 2.434, 3.213], [2.259, 4.507, 9.761], [6.268, 2.281, 9.863], [5.569, 7.805, 10.463], [4.409, 10.233, 5.612], [1.329, 5.899, 6.981], [5.129, 4.82, 1.439]]}}, "run_times": ["melt and quench on the learned potential PET-MAD-S 1.6, 6 runs (96 to 99 atoms): 8,002 to 9,063 s each on 4 vCPUs (AMD EPYC).", "r²SCAN+rVV10 relaxation in VASP, 6 runs (96 to 99 atoms): 387 to 942 s each on 16 vCPUs (AMD EPYC, Intel Xeon).", "r²SCAN response to a field in VASP, 4 runs (96 to 99 atoms): 867 to 3,500 s each on 16 vCPUs (AMD EPYC, Intel Xeon).", "r²SCAN+rVV10 force constants in VASP, 4 runs (96 to 99 atoms): 612 to 1,098 s each on 16 vCPUs (AMD EPYC).", "r²SCAN+rVV10 elastic constants in VASP, 6 runs (96 to 99 atoms): 899 to 1,502 s each on 16 vCPUs (AMD EPYC, Intel Xeon).", "HSE06 levels in VASP, 4 runs (96 to 99 atoms): 180 to 254 s each on 16 vCPUs (AMD EPYC, Intel Xeon).", "r²SCAN optical spectrum in VASP, 4 runs (96 to 99 atoms): 537 to 1,248 s each on 16 vCPUs (AMD EPYC, Intel Xeon)."]}